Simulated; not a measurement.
{"formula": "CrNi7", "space_group": "P-6m2", "property": "electric field gradients and quadrupole couplings", "method": {"name": "r²SCAN", "program": "our DFT code", "known_error": "In our tests on 74 crystals, none a known magnet or with a U, 83 quadrupole couplings lay typically 10% from the measured ones, but small ones can be far off, and in four salts with nearly degenerate d orbitals Fe's Mössbauer splittings were mostly 1.6 to 3 times too large."}, "notes": ["The gradients are for atoms at rest. Vzz is the tensor's principal value of largest size. A coupling is the size of eQVzz/h, for the isotope's tabulated quadrupole moment Q (Stone, IAEA, INDC(NDS)-0833, 2021). A site's number counts its element's sites in the structure's order.", "The gradients are those of the magnetic state, whose order, uneven filling of the orbitals or slight distortion can give a site a gradient or an asymmetry that the structure's symmetry forbids. Where it makes a site's atoms differ, the largest is given. An NQR line leaves out the hyperfine field of that order, which would split it.", "The remaining notes are on the crystal's structure and ground state.", "r²SCAN puts the magnetic metals Cr, Fe and Co too low in energy beside many of their compounds, so one that has been made can seem unstable, most of all where that element is among its competing phases.", "r²SCAN can give a metal moments that are too large, or that the real one lacks, and can choose the wrong order."], "caution": "Some of these results are doubtful; see the notes after them.", "structure": {"cell": {"a": 4.973, "c": 4.057}, "sites": [["Cr", "1a", 0, 0, 0], ["Ni", "1d", "1/3", "2/3", 0.5], ["Ni", "3j", 0.4987, 0.5013, 0], ["Ni", "3k", 0.8292, 0.1708, 0.5]], "relaxed_in": "r²SCAN", "starting_structure": "a calculated one from the Alexandria database"}, "values": {"sites": {"Cr": {"Vzz_1e21_V_per_m2": 0.06, "asymmetry": 0.0, "Vzz_axis": "along c", "isotope": "53Cr", "quadrupole_coupling_size_MHz": 0.235, "highest_NQR_line_MHz": 0.117}, "Ni1": {"Vzz_1e21_V_per_m2": -0.59, "asymmetry": 0.0, "isotope": "61Ni", "quadrupole_coupling_size_MHz": 2.31, "highest_NQR_line_MHz": 1.15}, "Ni2": {"Vzz_1e21_V_per_m2": 1.09, "asymmetry": 0.04, "isotope": "61Ni", "quadrupole_coupling_size_MHz": 4.26, "highest_NQR_line_MHz": 2.13}, "Ni3": {"Vzz_1e21_V_per_m2": 0.66, "asymmetry": 0.54, "isotope": "61Ni", "quadrupole_coupling_size_MHz": 2.58, "highest_NQR_line_MHz": 1.35}}}, "ground_state": {"method": "r²SCAN", "program": "our DFT code", "energy_above_hull_meV_per_atom": 58, "magnetic_order": "ferromagnetic"}, "notes_on_the_results": {"notes": ["At Cr, a coarser mesh of k-points changes the gradient by 26%.", "By Löwdin's projections, Cr's d orbitals hold 5.24 electrons, and dxy + dx²−y² − (dxz + dyz)/2 − dz² is +0.03, with z along the axis of Vzz. These counts move charge from anions to cations, so they compare only between sites with like neighbours, and to about 0.03 electron. A positive imbalance makes Vzz more positive, but uneven p orbitals, which aren't counted, often outweigh it.", "The gradient at Ni1, Ni2 and Ni3 is less sure than the known error says. In our repeats of gradients over 0.3 × 10²¹ V/m² that passed our other checks, our DFT code's and VASP's sizes differed by over a quarter at 17 of 48 sites of Ni and 12 of 44 of Ir, against 4% of all others.", "At Ni1, Ni2 and Ni3, a coarser mesh of k-points may change the gradient by up to a quarter, or by 0.04 × 10²¹ V/m² where it is small.", "The remaining notes are on the crystal's structure and ground state.", "Another structure of this formula, one from Alexandria in space group Fm-3m, lies 21 meV per atom below the crystal."]}, "run_times": {"this_property": ["Our DFT code, r²SCAN single point with electric field gradients, 2 runs (8 atoms, spin-polarised): 2.4 min (2,704 k-points) and 3.9 min (5,780 k-points) on 16 vCPUs (Intel Xeon).", "Our DFT code, r²SCAN single point (8 atoms, 1,200 k-points, spin-polarised): 2.4 min on 4 vCPUs (Intel Xeon).", "Together these used 1.8 vCPU-hours."]}}